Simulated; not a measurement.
{"title": "CF₃• breaking the Si–O back bond of (*O)₃SiF, from the Si side, on α-cristobalite SiO₂(101) with 4.9 F per nm²", "sort": "a radical's attack on a back bond", "process": "chemical etching, by neutral molecules or atoms in a vacuum, with no ions, light or solvent", "equation": "(*O)₃SiF + CF₃(g) → (*O)₂SiF(CF₃) + *O•", "notation": "A star marks an atom that is bound to the rest of the solid, a dot a dangling bond, and (g) one molecule or atom in the gas.", "surface": "α-cristobalite SiO₂(101) with 4.9 F per nm².", "molecules": ["CF₃, trifluoromethyl radical"], "series": [{"series": "A radical breaks one of a surface atom's bonds (the surface: α-cristobalite SiO₂(101) with 4.9 F per nm²; the site: 1; the bond: to *O (a back bond); the atom's end groups: F; the atom's bonds to the solid: 3; the atom that the radical attacks: the reacting one)", "what_changes": "the etchant", "here": "CF₃"}, {"series": "A radical breaks one of a surface atom's bonds (the etchant: CF₃; the surface: α-cristobalite SiO₂(101) with 4.9 F per nm²; the site: 1; the bond: to *O (a back bond); the atom's end groups: F; the atom's bonds to the solid: 3)", "what_changes": "the atom that the radical attacks", "here": "the reacting one"}, {"series": "A radical breaks one of a surface atom's bonds (the etchant: CF₃; the atom's end groups: F; the atom's bonds to the solid: 3; the atom that the radical attacks: the reacting one; the kind of bond: one to the solid)", "what_changes": "the surface and its site, and where an atom has unlike bonds the one that breaks", "here": "α-cristobalite SiO₂(101) with 4.9 F per nm²; site 1; (*O)₃SiF; bond to *O (a back bond)"}, {"series": "A radical breaks one of a surface atom's bonds (the etchant: CF₃; the surface: α-cristobalite SiO₂(101) with 4.9 F per nm²; the site: 1; the atom's end groups at first: F; the atom that the radical attacks: the reacting one; the kind of bond: one to the solid; the earlier steps' gas: HF)", "what_changes": "the number of earlier steps on that atom", "here": "0, (*O)₃SiF, bond to *O (a back bond)"}], "method": {"slab": "The slab was cut from the bulk crystal, with two sheets of tetrahedra. Its lowest layers are held at the bulk's places, and their cut bonds are capped with H. Its top was annealed with the learned potential PET-MAD-S 1.6, and r²SCAN+rVV10 then chose among several forms. For this record DFT relaxed all but the 40 held atoms of the slab's 104 (Si₃₂H₈O₅₆F₈), in a periodic cell of 12.86 by 12.86 Å at 99° (1.63 nm²) that is 25 Å high. The cell's sides and the held atoms' places were set beforehand, with our DFT code, another plane-wave PAW code.", "dft": "Plane-wave PAW DFT in VASP 6.6.1, with a cutoff of 500 eV, the Γ point alone, Gaussian smearing of 0.01 eV and a dipole correction. Each gas is one molecule in a box, at the same cutoff. The PAW datasets are VASP's C_GW_new, F_GW_new, H_GW, O_GW_new and Si, whose projectors are applied in real space on slabs. Structures were converged on r²SCAN+rVV10's own forces, to 0.03 eV/Å unless a doubt says otherwise, by our optimiser, in which a learned potential only chooses the next point. Each energy is then a single point from a fresh start, with its total moment held at a whole number. Where a closed shell on a slab had orbitals that polarise easily, or a narrow gap, a start with opposed moments was tried too, and a triplet if that won, if the gap was narrow or, in r²SCAN+rVV10, if one atom had filled and empty levels close together. A molecule with a small gap was tried at other total moments. Other methods began from r²SCAN+rVV10's moments, and on a slab kept an open shell's total. The lowest state is given, and that search can miss a lower one. The values in HSE06-D3(BJ), rev-vdW-DF2 and RPBE are such single points on r²SCAN+rVV10's structures, and not those methods' own minima or saddles. RPBE has no dispersion term, so can put a state that dispersion binds, as it does a large adsorbed molecule, far too high. Short launches in RPBE start each run, seed its spins, and print the charges of r²SCAN+rVV10's orbitals, which they then hold still. Their energies and forces, of which VASP can warn, aren't used. HSE06's exact exchange is on VASP's coarser grid (PRECFOCK = Fast), which by an estimate puts about 1% of such cases off by 0.02 to 0.05 eV, or over 10% of a small value.", "search": "Paths were searched with the potential PET-MAD (PET-MAD-S 1.6, learned from r²SCAN without spin), with D3(BJ) added. From 3 choices of reacting atoms it relaxed 102 poses with the bonds half made, tried to climb from 12 of them to saddles, and drove the bonds from 26 other starts, and found 18 paths, repeats included. 2 of the lowest paths were then tried in DFT. The record gives one that runs downhill from the gas if there is one, and otherwise the lowest, preferring those without side reactions. Each saddle has a negative curvature in DFT, and was followed down on both sides. A lower path, or another reaction altogether, may exist. Any barrier between the gas and the path's start wasn't searched for in DFT. Beside those counts, a second search from 25 new starts, with another learned potential, offered DFT two further paths. The path that is given came from it. Paths that begin after some other reaction were refused. The lowest product was also sought by a second search, from new starts. Products with no other broken bond were also sought from every side of the bond. In a further try DFT led the etchant to the bond along 5 open lines, which PET-MAD had helped to choose. On a line, one of the etchant's atoms was held near points 0.2 Å apart while the rest relaxed roughly, and was then let go. Saddles were sought freely from the humps of any line that ended as asked. Of 5 starts, none gave the step's new bonds with no other change, and none took the etchant to another atom or bond.", "clusters": "A value “on a cluster” is the slab's in HSE06-D3(BJ), plus the named method's less HSE06-D3(BJ)'s on CH5F4O3Si2, which is cut from each structure around the reacting atoms, with H on its 5 cut bonds. A gas is its own cluster. Those runs are PySCF's, all-electron and scalar-relativistic (X2C), with density fitting and no counterpoise correction. The functionals are in x2c-TZVPPall with added diffuse functions, and the VV10 and rVV10 terms are evaluated on densities that were converged without them. Whatever the cluster leaves out, such as most of a molecule's binding by dispersion, stays the hybrid's. As a test of the cut, the change from r²SCAN+rVV10 to HSE06-D3(BJ) in the barrier differs by 0.06 eV between cluster and slab, or 2% of that value. In six steps of deposition, ωB97M-V's values on a cluster lay a mean 0.07 eV (6%) from its values on the whole slab in our DFT code, mostly binding more, and 0.19 eV (25%) for one adsorption.", "zero_point_terms": "They are harmonic, from the vibrations of 10 atoms at and around the reacting bonds, with all the others held. DFT's are from central differences of 0.03 Å, which soften the turning of an X–H, so that a free H₂'s or HF's reads up to about 200i cm⁻¹. "}, "known_errors": ["For five abstractions of H from silanes and germane by H or Br atoms in the gas, whose measured activation energies are 0.03 to 0.22 eV, r²SCAN+rVV10 and HSE06-D3(BJ) gave no barrier, and CCSD(T) on r²SCAN+rVV10's paths was 67% too low, so all missed our mark. The highest step of one atom's removal didn't predict the measured activation energies of eight whole etches of Si and SiO₂, and missed our mark. Three of those, all by halogens or their atoms, had a stage for which no path to a stable product was found, and the other five were off by 0.8 eV on average (about 80%). These checks, and any counts of repeated searches, are from calculations in our DFT code, another code. The quickest 26 of 28 steps that were searched afresh in both codes had the same sort of outcome, though in one a search found only a part of the path. Their r²SCAN+rVV10 barriers and other energies differed by a mean 0.018 eV (under 2%), and by at most 0.05 eV but for two reaction energies (0.13 and 0.28 eV), whose searches probably found different products. The other 2 weren't compared.", "In a random 44 steps with a whole barrier, a harder search from another seed moved that by a mean 0.04 eV (3%), and lowered no highest saddle by over 0.05 eV, but in two it found only a barrier 0.3 or 0.5 eV (5 or 48%) higher. Of eight with a partial or stray path, it lowered one by 1.05 eV (75% of those barriers' mean). Of 11 with no barrier, it gave a saddle in one. ", "Energies are electronic ones, extrapolated to no smearing, with no zero-point, thermal or entropy terms and no spin–orbit coupling. They hold for this slab and coverage, and the slab's size wasn't varied for this case.", "A radical's barrier depends on the side from which it comes, and even a harder search can miss the best side. "], "doubts": ["Semilocal DFT spreads an unpaired electron too widely, which usually lowers a radical's barriers, and can remove them."], "reacting_bonds": {"mechanism_searched": "The radical binds to the reacting Si atom, and the bond parts. An attack on the bond's other atom is another step.", "site_and_mechanism": "directly", "bonds_to_form": ["Si81–C105"], "bonds_to_break": ["Si81–O57"]}, "outcome": "One saddle was found on the path.", "values": [{"quantity": "barrier", "definition": "The energy of the saddle less that of the path's start.", "eV": {"r²SCAN+rVV10": 2.57, "HSE06-D3(BJ)": 2.74, "rev-vdW-DF2": 2.3, "RPBE": 2.44, "ωB97M-V on a cluster": 2.7}, "agreement": "The slab's 3 methods with dispersion span 0.44 eV, or 17% of r²SCAN+rVV10's value.", "zero_point_term_to_add_eV": {"r²SCAN+rVV10": -0.04}}, {"quantity": "saddle's energy from the gas", "definition": "The energy of the saddle less that of the reactants apart. It's negative where the saddle lies below the gas's level.", "eV": {"r²SCAN+rVV10": 2.36, "HSE06-D3(BJ)": 2.61, "rev-vdW-DF2": 2.15, "RPBE": 2.62, "ωB97M-V on a cluster": 2.55}, "agreement": "The slab's 3 methods with dispersion agree on the sign, and span 0.46 eV, or 19% of r²SCAN+rVV10's value. RPBE, without dispersion, has the same sign as r²SCAN+rVV10.", "zero_point_term_to_add_eV": {"r²SCAN+rVV10": -0.03}}, {"quantity": "reverse barrier", "definition": "The energy of the saddle less that of the path's end.", "eV": {"r²SCAN+rVV10": 0.15, "HSE06-D3(BJ)": 0.27, "rev-vdW-DF2": 0.03, "RPBE": 0.15, "ωB97M-V on a cluster": 0.32}, "agreement": "The slab's 3 methods with dispersion span 0.24 eV, or 160% of r²SCAN+rVV10's value.", "zero_point_term_to_add_eV": {"r²SCAN+rVV10": -0.02}}, {"quantity": "largest rise", "definition": "Each method's own largest rise from one state to a later one, between the reactants and the products, among the states that it calculated. In r²SCAN+rVV10 it's from the path's start to the saddle.", "eV": {"r²SCAN+rVV10": 2.57, "HSE06-D3(BJ)": 2.74, "rev-vdW-DF2": 2.3, "RPBE": 2.62, "ωB97M-V on a cluster": 2.7}, "agreement": "The slab's 3 methods with dispersion span 0.44 eV, or 17% of r²SCAN+rVV10's value.", "zero_point_term_to_add_eV": {"r²SCAN+rVV10": -0.04}}, {"quantity": "adsorption energy", "definition": "The energy of the path's start less that of the reactants apart. It's negative where the gas binds, before it reacts. Only places near the reacting sites were searched.", "eV": {"r²SCAN+rVV10": -0.2, "HSE06-D3(BJ)": -0.13, "rev-vdW-DF2": -0.15, "RPBE": 0.17, "ωB97M-V on a cluster": -0.15}, "agreement": "The slab's 3 methods with dispersion agree on the sign, and span 0.07 eV, or 35% of r²SCAN+rVV10's value. RPBE, without dispersion, has the opposite sign to r²SCAN+rVV10.", "zero_point_term_to_add_eV": {"r²SCAN+rVV10": 0.01}}, {"quantity": "reaction energy", "definition": "The energy of the path's end less that of the reactants apart. It's negative where the step releases energy. The product is the minimum in which this path ends, and may not be the lowest.", "eV": {"r²SCAN+rVV10": 2.21, "HSE06-D3(BJ)": 2.33, "rev-vdW-DF2": 2.12, "RPBE": 2.47, "ωB97M-V on a cluster": 2.23}, "agreement": "The slab's 3 methods with dispersion agree on the sign, and span 0.21 eV, or 10% of r²SCAN+rVV10's value. RPBE, without dispersion, has the same sign as r²SCAN+rVV10.", "zero_point_term_to_add_eV": {"r²SCAN+rVV10": -0.01}}], "rate_constants": {"about": "log₁₀ of rates in s⁻¹ over one saddle at one site, by harmonic transition-state theory. Each takes its method's energies, and r²SCAN+rVV10's quantum vibrations of the atoms that the zero-point terms cover, with those under 50 cm⁻¹ raised to that. The spread is that of the methods with dispersion. It isn't the whole error, since tunnelling, other paths, anharmonic motion and the other atoms' entropy are left out. None is given where a barrier is too low for the theory, or from a molecule that the method binds by under 3kT. They haven't been checked against measurements, and aren't rates of growth or etching.", "tables": [{"of": "From the gas over the saddle. It's for a free site and an ideal gas at 1 Torr, and holds while adsorbed molecules mostly desorb again. None is given where they would mostly fill the site.", "rates": [{"celsius": 25, "log10_per_second": {"r²SCAN+rVV10": -38.5, "HSE06-D3(BJ)": -42.6, "rev-vdW-DF2": -34.9, "RPBE": -42.8, "ωB97M-V on a cluster": -41.5}, "spread_in_decades": 7.7}, {"celsius": 250, "log10_per_second": {"r²SCAN+rVV10": -21.1, "HSE06-D3(BJ)": -23.5, "rev-vdW-DF2": -19.1, "RPBE": -23.6, "ωB97M-V on a cluster": -22.9}, "spread_in_decades": 4.4}, {"celsius": 600, "log10_per_second": {"r²SCAN+rVV10": -11.7, "HSE06-D3(BJ)": -13.1, "rev-vdW-DF2": -10.5, "RPBE": -13.2, "ωB97M-V on a cluster": -12.7}, "spread_in_decades": 2.6}]}, {"of": "From the path's start over the saddle. The molecule can desorb instead, so this doesn't rank gases by how readily they react.", "rates": [{"celsius": 25, "log10_per_second": {"r²SCAN+rVV10": -31.0, "HSE06-D3(BJ)": -34.0, "rev-vdW-DF2": -26.6, "RPBE": null, "ωB97M-V on a cluster": -33.2}, "spread_in_decades": 7.4}, {"celsius": 250, "log10_per_second": {"r²SCAN+rVV10": -12.7, "HSE06-D3(BJ)": null, "rev-vdW-DF2": -10.2, "RPBE": null, "ωB97M-V on a cluster": -14.0}}]}, {"of": "Backwards from the path's end over the saddle.", "rates": [{"celsius": 25, "log10_per_second": {"r²SCAN+rVV10": 10.3, "HSE06-D3(BJ)": 8.3, "rev-vdW-DF2": null, "RPBE": 10.4, "ωB97M-V on a cluster": 7.5}}, {"celsius": 250, "log10_per_second": {"r²SCAN+rVV10": 11.3, "HSE06-D3(BJ)": 10.1, "rev-vdW-DF2": null, "RPBE": 11.3, "ωB97M-V on a cluster": 9.7}}, {"celsius": 600, "log10_per_second": {"r²SCAN+rVV10": 11.8, "HSE06-D3(BJ)": 11.2, "rev-vdW-DF2": null, "RPBE": 11.9, "ωB97M-V on a cluster": 10.9}}]}]}, "notes": ["A separate search over sites and conformers found no product of this equation alone that lies more than 0.05 eV below this path's."], "states": {"about": "All of these are r²SCAN+rVV10's, unless a key names another method. An atom's number is its place in the cell, and a bonded neighbour is any atom within about 1.3 times the sum of the covalent radii, which at a saddle can be a mere contact. Energies count from the surface before the step, with any arriving gas far away. An imaginary wavenumber is from DFT's curvature along a direction that the optimiser's model gave, so its size is roughly a lower limit. An atom's moment is that within its Voronoi cell. A slab's gap and edges are those of the whole thin slab at its k-points, surface states and underside included, so they aren't the material's own. Where a molecule has no bound empty level, its LUMO is a state of its box. The dipole is the whole cell's, and is positive where its positive end is on top. Bader's charges are from VASP's smooth valence density, in basins that critic2 found, and in tests lay up to 0.23 e from those of our DFT code (about 6% of Si's, and 10% of H's). ", "in_order": [{"state": "the surface before the step", "is": "a minimum", "lengths_Å": {"Si81–O57": 1.62}, "bonded_neighbours_Å": {"O57": "Si53 1.61, Si81 1.62", "Si81": "F101 1.57, O85 1.61, O78 1.61, O57 1.62"}, "bader_charges_e": {"O57": -1.63, "Si81": 3.26}, "gap_eV": {"r²SCAN+rVV10": 7.07, "HSE06-D3(BJ)": 8.23}, "band_edges_from_the_vacuum_eV": {"r²SCAN+rVV10": {"highest_filled": -9.39, "lowest_empty": -2.32}, "HSE06-D3(BJ)": {"highest_filled": -10.3, "lowest_empty": -2.07}}, "dipole_e_Å": -1.08, "angles_deg": {"Si81–O57–Si53": 140}}, {"state": "the arriving gas", "is": "a molecule of CF₃", "bonded_neighbours_Å": {"C105": "F106 1.32, F107 1.32, F108 1.32"}, "bader_charges_e": {"C105": 1.97}, "moments_muB": {"molecule": 1.0, "C105": 0.73}, "homo_lumo_gap_eV": {"r²SCAN+rVV10": 3.85, "HSE06-D3(BJ)": 4.78}}, {"state": "the path's start", "is": "a minimum", "energy_eV": -0.2, "lengths_Å": {"Si81–C105": 3.32, "Si81–O57": 1.62}, "bonded_neighbours_Å": {"O57": "Si53 1.61, Si81 1.62", "Si81": "F101 1.57, O85 1.61, O78 1.61, O57 1.62", "C105": "F108 1.32, F106 1.32, F107 1.33"}, "bader_charges_e": {"O57": -1.63, "Si81": 3.26, "C105": 1.97, "sum over the atoms from the gas": 0.0}, "moments_muB": {"cell": 1.0, "C105": 0.7}, "gap_eV": {"r²SCAN+rVV10": 3.65, "HSE06-D3(BJ)": 4.68}, "dipole_e_Å": -1.07}, {"state": "the saddle", "is": "a saddle", "energy_eV": 2.36, "lengths_Å": {"Si81–C105": 1.92, "Si81–O57": 2.17}, "angles_deg": {"O57–Si81–C105": 171}, "bonded_neighbours_Å": {"O57": "Si53 1.66, Si81 2.17", "Si81": "F101 1.58, O78 1.61, O85 1.64, O57 2.17, C105 1.92", "C105": "F108 1.35, F106 1.35, F107 1.37, Si81 1.92"}, "bader_charges_e": {"O57": -1.0, "Si81": 3.18, "C105": 1.26, "sum over the atoms from the gas": -0.73}, "moments_muB": {"cell": 1.0, "O57": 0.75, "O85": 0.17}, "gap_eV": {"r²SCAN+rVV10": 0.77, "HSE06-D3(BJ)": 2.03}, "dipole_e_Å": -1.3}, {"state": "the path's end", "is": "a minimum", "energy_eV": 2.21, "lengths_Å": {"Si81–C105": 1.9, "Si81–O57": 2.74}, "bonded_neighbours_Å": {"O57": "Si53 1.65", "Si81": "F101 1.58, O85 1.60, O78 1.60, C105 1.90", "C105": "F108 1.35, F106 1.35, F107 1.36, Si81 1.90"}, "bader_charges_e": {"O57": -0.88, "Si81": 3.17, "C105": 1.25, "sum over the atoms from the gas": -0.72}, "moments_muB": {"cell": 1.0, "O57": 0.88}, "gap_eV": {"r²SCAN+rVV10": 1.7, "HSE06-D3(BJ)": 3.24}, "dipole_e_Å": -1.21}]}, "structures": {"about": "Positions in Å of the reacting groups and the atoms that hold them, with the vacuum along +z. The minima and saddles are r²SCAN+rVV10's. The slab is periodic in its plane, so two bonded atoms may be printed a cell apart.", "the path's start": "Si53 6.37 9.89 11.32; O57 5.33 11.06 11.71; O78 3.84 13.09 12.40; Si81 5.16 12.25 12.79; O85 6.45 13.21 12.84; F101 4.96 11.63 14.22; C105 4.81 14.40 15.30; F106 5.79 14.02 16.09; F107 4.97 15.66 14.91; F108 3.63 14.23 15.87", "the saddle": "Si53 6.43 9.94 11.34; O57 5.40 11.19 11.70; O78 3.85 13.15 12.43; Si81 5.06 12.58 13.33; O85 6.55 12.89 12.73; F101 4.82 11.24 14.13; C105 5.04 13.81 14.81; F106 6.01 13.55 15.71; F107 5.22 15.10 14.40; F108 3.86 13.78 15.47", "the path's end": "Si53 6.36 9.91 11.31; O57 5.28 11.15 11.36; O78 3.78 13.31 12.43; Si81 4.98 12.93 13.42; O85 6.42 13.35 12.89; F101 4.93 11.39 13.80; C105 4.71 13.89 15.04; F106 5.68 13.65 15.94; F107 4.72 15.23 14.80; F108 3.53 13.60 15.63"}, "run_times": ["search for the step's paths with the learned potential PET-MAD and D3(BJ) (108 atoms): 4,148 s on 16 vCPUs (AMD EPYC).", "starts for a second search with the learned potential PET-MAD and D3(BJ) (108 atoms): 190 s on 8 vCPUs (Intel Xeon).", "searches for saddles and their ends with a learned potential, and not DFT (108 atoms): 68 s on one shared H100.", "single points on a second search's paths with the learned potential PET-MAD and D3(BJ) (108 atoms): 68 s on 4 vCPUs (AMD EPYC).", "search for the lowest product with the learned potential PET-MAD and D3(BJ) (108 atoms): 326 s on 16 vCPUs (AMD EPYC).", "first guesses at the step's saddles with the learned potential PET-MAD and D3(BJ) (108 atoms): 381 s on 16 vCPUs (AMD EPYC).", "relaxations with a learned potential, and not DFT (108 atoms): 43 s on one shared H100.", "checks of the proposed structures with the learned potential PET-MAD and D3(BJ) (108 atoms): 36 s on 8 vCPUs (AMD EPYC).", "search for open lines to the bond with the learned potential PET-MAD and D3(BJ) (108 atoms): 572 s on 16 vCPUs (Intel Xeon).", "search for an intact product with the learned potential PET-MAD and D3(BJ) (108 atoms): 328 s on 16 vCPUs (Intel Xeon).", "single points of a molecule or a capped cluster in HSE06-D3(BJ), ωB97M-V, r²SCAN+rVV10, in a triple-zeta basis, in PySCF, 5 runs (4 to 15 atoms): 56 to 344 s each on 8 vCPUs (AMD EPYC)."]}